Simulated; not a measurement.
{"formula": "Na4LaCe3S8", "space_group": "R-3m", "property": "magnetic ground state among collinear orders", "method": {"name": "r²SCAN", "program": "dft", "known_error": "On compounds of Ce, Yb and the actinides in our tests, it told rightly whether a magnet has a net moment or is an antiferromagnet in 29 of 41, and gave moments to 30 of 43 that have no magnetic order. Its competing phases and elements may have used any of our builds. Put on one zero, their energies agreed within 0.13 meV per atom in nine of ten, but about one magnetic run in fifty ended in another state."}, "notes": ["The moments are spins alone, and a site's is that within a sphere whose radius is about 0.4 of its atom's shortest bond.", "r²SCAN leaves the 4f electron of trivalent Ce at the Fermi level, which can make an insulator a metal. A partly filled 4f shell has several states in r²SCAN, and a calculation can end in one that is up to 0.1 eV per atom above the lowest.", "The moment on Ce is the spin alone, without the orbital moment, which opposes the spin and is usually larger."], "caution": "Some of these results are doubtful; see the notes after them.", "structure": {"cell": {"a": 8.368, "c": 19.845}, "sites": [["Na", "3a", 0, 0, 0], ["Na", "9e", 0.5, 0, 0], ["La", "3b", 0, 0, 0.5], ["Ce", "9d", 0.5, 0, 0.5], ["S", "6c", 0, 0, 0.2449], ["S", "18h", 0.1654, 0.8346, 0.0881]], "relaxed_in": "r²SCAN", "starting_structure": "a calculated one from the Alexandria database"}, "values": {"magnetic_order": "ferrimagnetic", "kind_of_order_is_decided_in_this_method": false, "net_moment_μB_per_formula_unit": 1.0, "magnetisation_T": 0.029, "site_moments_μB": {"Ce": [0.99, -0.99]}, "list_of_orders_from_another_structure_or_filling": null}, "ground_state": {"method": "r²SCAN", "program": "dft", "energy_above_hull_meV_per_atom": 0}, "notes_on_the_results": {"notes": ["The magnetic order is undecided, since the lowest states are too close to rank with confidence. One of them has a net moment of 3.0 μB per formula unit, and the values are for another. Spins are opposed in 2/3 of the Ce–Ce pairs at 4.18 Å.", "No state is clearly lower than this one, of those found from seven collinear starts. The comparison of the orders puts this state 0.2 meV per Ce above parallel spins. That is within these runs' error.", "Parallel spins gain 75 meV per Ce in a state that another run of the search reached, and that their final run lacks. The comparison of the orders is with that run, which has 50% of this state's k-points. Such a coarse mesh can put its energy several meV per magnetic atom off. So the difference isn't counted as a coupling of the spins, and parallel ones may lie lower still. Much of that gain may come from another filling of the f orbitals.", "Beside the open 4f shell of trivalent Ce, the gap in r²SCAN usually opens at the 4f levels, and one of this size was typically a third of HSE06's in our tests."]}}